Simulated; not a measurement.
{"formula": "GdV0.875Ga0.125O3", "space_group": "Pnma", "property": "random alloy", "of": {"alloy": "GdV1-xGaxO3", "x": 0.125}, "method": {"name": "r²SCAN+U (U = 1 eV on V) on a special quasirandom cell of 80 atoms, at 0 K and without the entropy of mixing; the gap is HSE06's without spin–orbit coupling, from that cell's highest filled level to its lowest empty one", "program": "The DFT code, and icet 4.0 for the arrangement", "known_error": "In our tests on seven magnetic oxides of Ti or V, HSE06's gap was 0.9 to 2.2 eV wider than the measured one."}, "notes": ["The gap is that of one small arrangement, whose outermost levels may lie on a few atoms, so it can differ in a larger cell.", "In our tests two codes' mixing energies differed by up to 1.3 meV per atom, which here would be 0.06 eV in the interaction parameter.", "r²SCAN+U can choose the wrong magnetic order for an end member, or give one to a crystal that really has none.", "The cell holds only 2 Ga atoms, so it is a rough stand-in for a random alloy.", "The distances are means over each shared site's 6 nearest atoms."], "caution": "Some of these results are doubtful; see the notes after them.", "values": {"band_gap_eV": 2.31, "mixing_energy_meV_per_atom": 0.6, "interaction_parameter_eV_per_shared_site": 0.026, "formation_energy_eV_per_atom": -3.208, "net_spin_moment_μB_per_atom": 1.05, "mean_sizes_of_spin_moments_in_atomic_spheres_μB": {"Gd": 6.84, "V": 1.51}, "density_g_per_cm3": 7.48, "volume_Å3_per_atom": 11.48, "volume_above_vegards_law_percent": -0.2, "mean_nearest_neighbour_distances_Å": {"V–O": 2.02, "Ga–O": 1.99}}, "structure": {"cell": {"a": 5.67, "b": 7.592, "c": 5.332}, "sites": [["Gd", "4c", 0.0666, 0.25, 0.4819], [{"V": 0.875, "Ga": 0.125}, "4a", 0, 0, 0], ["O", "4c", 0.4657, 0.25, 0.603], ["O", "8d", 0.1949, 0.5527, 0.6969]], "relaxed_in": "r²SCAN+U", "starting_structure": "one between the relaxed GdVO3 and GdGaO3, both begun in the structure of GdVO3, which is a calculated one from the Materials Project"}, "ground_state": {"method": "r²SCAN+U", "program": "dft", "energy_above_hull_meV_per_atom": 5}, "notes_on_the_results": {"notes": ["Those differ slightly, which adds to the error of any difference between the runs, and can by itself fail a check.", "Among measured and predicted phases the hull is of GdVO3 (Pnma), Gd3Ga5O12 (Ia-3d) and Gd3GaO6 (Cmc2_1), and lies 4 meV per atom below the end members in this structure, from which the mixing energy is taken.", "The cell's spins were started in the ferrimagnetic order that was found for GdVO3, with its ions' orbitals filled as in the end members. Another cell, which was started in GdGaO3's order, gave a mixing energy of 3.4 meV per atom, at x = 0.125. No other start was tried, so a lower state may exist, and a real alloy's spins may be disordered. The mixing energy is taken from each end member's own lowest state, which for GdGaO3 is antiferromagnetic.", "Of its spins, 14 of the 14 on V ended against the net moment, and none had turned over.", "The structure is the supercell's average, in GdVO3's symmetry, and the atoms lie up to 0.09 Å from its sites. A learned potential took the relaxation's first steps, and DFT finished it.", "The formation energy is relative to ferromagnetic hcp Gd, V's fitted energy, α-Ga and O₂'s fitted energy."]}, "run_times": {"this_property": ["r²SCAN+U single point, 12 runs (20 atoms, spin-polarised): from 8 s (24 k-points, light settings) to 2.1 min (180 k-points) on 4 vCPUs, summing to 13 min.", "r²SCAN+U single point, 33 runs (spin-polarised, light settings): from 15 s to 1.8 min (both of those: 20 atoms, 90 k-points) on 16 vCPUs, summing to 22 min.", "r²SCAN+U search for the lowest filling of the orbitals, 2 runs (20 atoms, 18 k-points, spin-polarised, light settings): 48 s to 13 min each on 4 vCPUs (Intel Xeon).", "r²SCAN+U relaxation, 2 runs (20 atoms, spin-polarised): 80 s (36 k-points, 9 steps) and 5.1 min (180 k-points, 5 steps) on 4 vCPUs (Intel Xeon).", "r²SCAN+U relaxation (20 atoms, 90 k-points, spin-polarised, 4 steps): 23 s on 16 vCPUs (AMD EPYC).", "r²SCAN+U single point with band energies (20 atoms, 180 k-points, bands at 117 k-points, spin-polarised): 4 s on one H100 GPU.", "r²SCAN+U single point with band energies (20 atoms, 180 k-points, bands at 42 k-points, spin-polarised): 88 s on 4 vCPUs (Intel Xeon Platinum 8488C).", "The learned potential PET-OMat, first guess at the structure, which DFT may not use (20 atoms): 9 s on 4 vCPUs (AMD EPYC).", "r²SCAN single point, 12 runs (20 atoms, spin-polarised): from 22 s (36 k-points, light settings) to 30 s (54 k-points) on 4 vCPUs (Intel Xeon), summing to 5.1 min.", "r²SCAN single point, 12 runs (spin-polarised): from 6 s (40 atoms, 24 k-points, light settings) to 29 s (20 atoms, 200 k-points) on 16 vCPUs, summing to 2.4 min.", "r²SCAN relaxation, 3 runs (20 atoms, 36 k-points, spin-polarised): from 12 s (2 steps) to 22 s (6 steps) on 16 vCPUs (Intel Xeon), summing to 55 s.", "r²SCAN single point with band energies, 2 runs (20 atoms, 200 k-points, spin-polarised): 19 s (bands at 15 k-points) and 57 s (bands at 73 k-points) on 16 vCPUs.", "The learned potential PET-OMat, relaxations of the shaken end members, with the choice of their supercell (80 atoms): 25 s on 4 vCPUs (AMD EPYC).", "icet and the learned potential PET-OMat, search for a special quasirandom structure, and its relaxation to start DFT from (80 atoms): 38 s on 4 vCPUs (AMD EPYC).", "r²SCAN+U relaxation, with its SCF unconverged, 2 runs (80 atoms, 3×3×3 k-mesh, spin-polarised): 33 to 34 min each on 16 vCPUs (AMD EPYC).", "r²SCAN+U relaxation, unconverged, 2 runs (80 atoms, 3×3×3 k-mesh, spin-polarised, 6 steps): 2.9 to 3.4 h each on 32 vCPUs (AMD EPYC).", "r²SCAN+U relaxation (80 atoms, 3×3×3 k-mesh, spin-polarised, 5 steps): 2.7 h on 16 vCPUs (Intel Xeon).", "r²SCAN+U single point, 2 runs (80 atoms, 48 k-points, spin-polarised): 11 to 44 min each on 16 vCPUs (Intel Xeon).", "r²SCAN+U relaxation, 2 runs (80 atoms, spin-polarised): 14 min (3×3×3 k-mesh, 5 steps) and 32 min (48 k-points, 10 steps) on 16 vCPUs.", "r²SCAN+U single point with band energies, 4 runs (80 atoms, 48 k-points, spin-polarised): from 13 min (bands at 59 k-points) to 26 min (bands at 60 k-points) on 16 vCPUs, summing to 71 min.", "r²SCAN+U single point with band energies, 3 runs (80 atoms, 48 k-points, spin-polarised): from 83 min (bands at 59 k-points) to 1.7 h (bands at 60 k-points) on 32 vCPUs (Intel Xeon), summing to 4.5 h.", "HSE06 single point with band energies (80 atoms, 8 k-points, bands at 2 k-points, spin-polarised): 15 min on 32 vCPUs (Intel Xeon).", "Together these used 471 vCPU-hours and 4 s of an H100.", "Its runs, timed or not, include those on its pure end members."]}}